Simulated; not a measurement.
{"formula": "RbKHF", "space_group": "R3m", "property": "spin–orbit splittings at the band edges", "method": {"name": "r²SCAN with spin–orbit coupling", "program": "dft", "known_error": "In our tests on 11 semiconductors with no atom heavier than tellurium, r²SCAN's split-off energies were typically 5% under the measured ones (in Carrier and Wei, arXiv:cond-mat/0403409), while its gaps are usually too narrow, and its spin splittings have had only one test against measurement (Sakano et al., arXiv:1205.3005)."}, "notes": ["The bands, and so the gap, were made self-consistent with spin–orbit coupling, with no atom moved.", "Coordinates of k are in the reciprocal axes of the conventional cell.", "The remaining notes are on the crystal's structure and ground state.", "The gap in r²SCAN is typically 20 to 30% too narrow, by our tests."], "values": {"r²SCAN_gap_without_the_coupling_eV": 3.85, "r²SCAN_gap_with_the_coupling_eV": 3.84, "valence_top_at": "near k = (0.33, 0.33, 0.37)", "conduction_bottom_at": "zone-boundary point k = (0, 0, 1.5)", "valence_spin_splitting_meV": 15, "conduction_spin_splitting_meV": 0, "conduction_spin_splitting_coefficient_α_eV_Å": "under 0.05"}, "structure": {"cell": {"a": 3.974, "c": 19.558}, "sites": [["Rb", "3a", 0, 0, 0], ["K", "3a", 0, 0, 0.4913], ["H", "3a", 0, 0, 0.2406], ["F", "3a", 0, 0, 0.7498]], "relaxed_in": "r²SCAN", "starting_structure": "a calculated one from the Alexandria database"}, "ground_state": {"method": "r²SCAN", "program": "dft", "energy_above_hull_meV_per_atom": 15, "magnetic_order": "none"}, "notes_on_the_results": {"notes": ["Without the coupling, neither edge is a threefold level that lies clear of the other bands, so no split-off energy is given.", "Spins at the valence edge: the band's two branches lie 15 meV apart, with their spins along [0 1 3]. The edge is a valley away from the k-points at which time reversal makes them meet, so it has no linear coefficient.", "Spins at the conduction edge: the band's two branches lie within 1 meV of each other. Near the zone-boundary point k = (0, 0, 1.5) they have no splitting that is linear in k, or one with a coefficient under 0.05 eV Å. The fit gives about 0.024, which is too small to be resolved here."]}, "run_times": {"this_property": ["r²SCAN+SOC single point with band energies (4 atoms, 108 k-points, with a search for the band edges over many further k-points): 6 s on 16 vCPUs (Intel Xeon)."]}}